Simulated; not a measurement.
{"formula": "HfZrZn2", "space_group": "P4/mmm", "property": "optical response and colour of a metal", "method": {"name": "r²SCAN", "program": "dft", "known_error": "In our tests on 21 metals, its reflectance near 633 nm missed the measured one by 4 percentage points in the median, but by 19 to 28 in copper, TiN and AuAl₂, and in an earlier test by 38 in VN."}, "notes": ["The spectrum is that of independent particles, without local fields or spin–orbit coupling. The free electrons' damping isn't calculated, but taken as 0.1 eV. The transitions between bands are smeared by 0.1 eV, and their lifetimes, which would smooth peaks and dips, are left out.", "A reflectance is a flat surface's at normal incidence, and the colour is that of its mirror reflection in daylight. They and ε are means over polarisations. The film is free-standing and has that mean ε, and the sunlight is AM1.5G. The sphere is far smaller than the wavelength, and a value for a range is a mean over photon energy. The dip is the lowest clear local minimum from 390 to 750 nm, and its place is only rough.", "The lowest plasmon is taken as the first energy at which ε₁ rises through zero with an ε₂ under 2, or under 5 if that zero is sharp. The strongest peak of energy loss can lie far higher. Over 8 eV ε₁ often grazes zero, so the plasmon can be many eV wide, and another zero could have counted. Its energy hasn't been tested against measurement."], "values": {"unscreened_plasma_energy_of_free_electrons_eV": 2.23, "least_unscreened_plasma_energy_over_polarisations_eV": 2.14, "polarisation_of_plasmon_and_onset": "none, as they are those of the mean ε", "lowest_plasmon_eV": 15.61, "interband_onset_eV": null, "reflectance_percent": {"450 nm": 56, "550 nm": 57, "633 nm": 55, "650 nm": 54}, "permittivity_at_633_nm": {"ε1": 7.6, "ε2": 27}, "dip_in_reflectance": {"wavelength_nm": 390, "reflectance_percent": 46}, "interband_ε2": {"0.5 eV": 47, "0.75 eV": 42, "1 eV": 30, "1.25 eV": 25, "1.5 eV": 28, "2 eV": 27, "3 eV": 13, "5 eV": 6.8}, "colour_CIELAB": {"L*": 80, "a*": -2, "b*": 1, "C*": 2}, "sunlight_absorbed_by_an_opaque_piece_percent": 44, "daylight_through_a_10_nm_film_percent": 17, "width_of_hyperbolic_range_eV": 0.0, "absorption_of_a_small_sphere_in_water_um2_per_um3": {"400 to 700 nm": 13, "700 to 1350 nm": 4.3}, "mean_interband_ε2_from_800_to_2500_nm": 33}, "structure": {"cell": {"a": 3.299, "c": 6.613}, "sites": [["Hf", "1a", 0, 0, 0], ["Zr", "1b", 0, 0, 0.5], ["Zn", "2h", 0.5, 0.5, 0.2428]], "relaxed_in": "r²SCAN", "starting_structure": "a calculated one from the Alexandria database"}, "ground_state": {"method": "r²SCAN", "program": "dft", "energy_above_hull_meV_per_atom": 15, "magnetic_order": "none"}, "notes_on_the_results": {"notes": ["The free electrons' plasma energy is 2.23 eV (2.3 across c and 2.1 along c). The mean ε₁ first rises through zero at 0.26 eV, but with an ε₂ of 76 that is too damped to count as a plasmon. The lowest zero that is sharp, or has little loss, is the plasmon at 15.61 eV.", "The mean ε₂ of the transitions between bands is already over 1 at 0.3 eV, the lowest energy that is looked at, so no onset is given. A clear window, in which it stays under 1 just above the plasmon, is looked for only where the plasmon lies under 5 eV.", "The absorption of a small sphere of it in water has no strong, clear peak between 0.5 and 5 eV, but rises to 76 μm² per μm³ by 5 eV. The sphere's plasmon needs ε₁ near −3.5 and a small ε₂.", "From 7.73 eV to 7.87 eV, ε₁ is negative for one polarisation and positive for another. But to count as hyperbolic it has to be larger in size than ε₂ in both, and no such range is 0.05 eV wide. Within that stretch it comes nearest at 7.80 eV, where ε is 0.66 + 8.7i across c and −0.62 + 8.6i along c."]}, "run_times": {"this_property": ["r²SCAN single point with independent-particle optics (4 atoms, 784 k-points, 196-point k-mesh for the optics, 64 bands, k·p interpolation between the k-points): 24 s on 4 vCPUs (AMD EPYC)."]}}